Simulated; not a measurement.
{"formula": "LuNi2B2C", "space_group": "I4/mmm", "property": "a first look at the mean thermal expansion and, from orthorhombic up, each axis's", "method": {"name": "quasi-harmonic phonons in a learned potential, starting from the crystal as relaxed in r²SCAN", "program": "the learned potential PET-OMat", "settings": {"potential": "PET-OMat"}, "run_in": "PET-OMat", "by_quantity": ["bulk modulus: PET-OMat, Reuss's bound at 300 K, on a structure that the potential relaxed and DFT didn't", "Grüneisen parameter: PET-OMat, quasi-harmonic to first order, on a structure that the potential relaxed and DFT didn't, at 300 K", "heat capacity: PET-OMat, quasi-harmonic to first order, at constant pressure, on a structure that the potential relaxed and DFT didn't, at 300 K", "linear thermal expansion: PET-OMat, quasi-harmonic to first order, on a structure that the potential relaxed and DFT didn't, at 300 K; a mean over directions"], "in_general": "The potential, not DFT, relaxes the crystal, whose phonons are calculated with it pulled and pushed. Grüneisen's relation gives the expansion, at the volume of 0 K. A potential's phonons can change erratically with strain. Which axis expands most is often wrong. The potential gives the forces and stresses. Our own scripts relax the crystal and take its compliance and force constants by finite differences, phonopy interpolates those, and the scripts sum over the modes.", "caveats": ["This first-order formula was chosen here over the full quasi-harmonic one because it matched measured expansions better, and this crystal may have been among those compared."]}, "caution": "Some of these results are doubtful; see the notes after them.", "structure": {"cell": {"a": 3.439, "c": 10.551}, "sites": [["Lu", "2a", 0, 0, 0], ["Ni", "4d", 0, 0.5, 0.25], ["B", "4e", 0, 0, 0.359], ["C", "2b", 0, 0, 0.5]], "relaxed_in": "r²SCAN", "starting_structure": "a calculated one from the Materials Project"}, "values": {"mean_linear_thermal_expansion_at_300_K_by_a_learned_potential_in_10⁻⁶/K": 8.5, "mean_linear_thermal_expansion_from_300_to_1000_K_by_a_learned_potential_in_10⁻⁶/K": null, "mean_Grüneisen_parameter_at_300_K_by_a_learned_potential": 1.45, "thermal_pressure_coefficient_at_300_K_by_a_learned_potential_in_MPa/K": 4.31, "Reuss_bulk_modulus_at_300_K_by_a_learned_potential_in_GPa": "162.8 (and 185.4 at 0 K without vibrations)", "heat_capacity_at_constant_pressure_at_300_K_by_a_learned_potential_in_J/(K·mol_of_atoms)": 19.3, "thermal_expansion_along_a_at_300_K_by_a_learned_potential_in_10⁻⁶/K": 18.5, "thermal_expansion_along_b_at_300_K_by_a_learned_potential_in_10⁻⁶/K": 18.5, "thermal_expansion_along_c_at_300_K_by_a_learned_potential_in_10⁻⁶/K": -11.7}, "notes_on_the_results": {"notes": ["Thermal expansion, quasi-harmonic to first order, in the learned potential PET-OMat, which learned PBE. The potential itself relaxed the crystal, to 10.53 Å³ per atom, and every value here is for that structure, which DFT didn't relax. The phonons are on a dense mesh, with the crystal pulled and pushed a little. The axes are those of its cell in I4/mmm, with a = 3.46 and c = 10.55 Å. The values along them are very unsure: the length of our pulls alone can part two equivalent directions by 10 × 10⁻⁶/K, as it did when hcp Zr was treated as orthorhombic. It leaves out electrons, spins, defects, melting and other changes of phase, and any anharmonicity beyond the modes' shift with strain.", "At 300 K the mean linear coefficient is 8.5 × 10⁻⁶/K: 18.5 across c and −11.7 along c. The mean coefficient is 3.6 at 100 K, 6.8 at 200 K, 9.3 at 400 K, 9.8 at 500 K and 10.3 at 700 K. By 1000 K its length along an axis has changed by over 1.7%, beyond which this first-order theory isn't trusted. At face value, and if the crystal stays solid, it gives an average of 10.0 from 300 to 1000 K, which isn't counted as a result. The modes and the stiffness are kept as at 0 K, so a real crystal's coefficient usually rises further when hot.", "At 300 K the coefficient is the mean Grüneisen parameter, 1.45, times the heat capacity, 2.98 J/(K cm³), over three times the bulk modulus, 169.9 GPa by Reuss's bound, all at the volume that zero-point motion gives at 0 K. The first two multiply to the thermal pressure coefficient, by which the pressure rises at fixed volume: 4.31 MPa/K.", "The lowest third of the modes, at 124 cm⁻¹ on average and with 49% of their kinetic energy on Lu, have a Grüneisen parameter of 1.29, and add 3.2 × 10⁻⁶/K to the mean coefficient. For the middle third (329 cm⁻¹, 52% on Ni) those are 1.53 and 3.2, and for the highest (662 cm⁻¹, 64% on B) 1.61 and 2.1.", "If the cell were held, the thermal pressure would grow by 6.04 across c and 1.04 along c, in MPa/K. The compliances that turn that into strain, at the volume of 0 K, are S₁₁ + S₁₂ = 3.30, S₁₃ = −1.38 and S₃₃ = 4.79 per TPa.", "Zero-point motion changes the static crystal's volume by +0.83%, and warming to 300 K by a further +0.44%. That takes the bulk modulus from the static crystal's 185.4 GPa to 162.8. The heat capacity at 300 K is 19.1 J/(K·mol of atoms) at constant volume, and 19.3 at constant pressure."], "on_the_method": {"caveats": ["The phonons are on a dense mesh, with the crystal pulled and pushed a little. The axes are those of its cell in I4/mmm, with a = 3.46 and c = 10.55 Å. The values along them are very unsure: the length of our pulls alone can part two equivalent directions by 10 × 10⁻⁶/K, as it did when hcp Zr was treated as orthorhombic. It leaves out electrons, spins, defects, melting and other changes of phase, and any anharmonicity beyond the modes' shift with strain."]}}, "run_times": {"this_calculation": ["The learned potential PET-OMat, relaxation (6 atoms): 8 s on 4 vCPUs (Intel Xeon).", "The learned potential PET-OMat, relaxation, and quasi-harmonic phonons in supercells (6-atom unit cell): 57 s on 4 vCPUs (Intel Xeon).", "Together these used 4.3 vCPU-minutes."]}}